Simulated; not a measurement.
{"formula": "La2IrCuSn4", "space_group": "Amm2", "property": "Mössbauer parameters", "of": {"nucleus": "119Sn"}, "method": {"name": "r²SCAN", "program": "dft", "known_error": "In our tests its isomer shifts missed 27 measured ones by 0.12 mm/s on average, and its splittings were typically a quarter off, and too large for tin(II)."}, "notes": ["The parameters are for atoms at rest. Velocities are for the γ ray of 23.87 keV. The splitting has the sign of eQVzz, for the excited level's tabulated quadrupole moment Q of −132 mb (Stone, IAEA, INDC(NDS)-0833, 2021). A site's number counts its element's sites in the structure's order.", "The isomer shift is against CaSnO₃ or SnO₂, from the density at the nucleus by a straight line that is fitted to the measured shifts of 27 sites. How well it ranks similar crystals hasn't been tested.", "Spin–orbit coupling is left out, which can move the gradients at and beside Ir and Sn. In our tests it moved some heavy elements' by next to nothing, and Bi's in Bi₂Se₃ by over half."], "values": {"sites": {"Sn1": {"isomer_shift_mm_per_s": 1.71, "quadrupole_splitting_mm_per_s": -1.76, "Vzz_1e21_V_per_m2": 20.4, "asymmetry": 0.5, "Vzz_axis": "along a"}, "Sn2": {"isomer_shift_mm_per_s": 1.87, "quadrupole_splitting_mm_per_s": -0.88, "Vzz_1e21_V_per_m2": 10.4, "asymmetry": 0.4, "Vzz_axis": "along a"}, "Sn3": {"isomer_shift_mm_per_s": 1.9, "quadrupole_splitting_mm_per_s": -1.12, "Vzz_1e21_V_per_m2": 13.5, "asymmetry": 0.08, "Vzz_axis": "along a"}, "Sn4": {"isomer_shift_mm_per_s": 1.69, "quadrupole_splitting_mm_per_s": -1.52, "Vzz_1e21_V_per_m2": 17.2, "asymmetry": 0.63, "Vzz_axis": "along b"}}, "mean_isomer_shift_mm_per_s": 1.79}, "structure": {"cell": {"a": 4.657, "b": 4.545, "c": 18.753}, "sites": [["La", "2a", 0, 0, 0], ["La", "2b", 0.5, 0, 0.2237], ["Ir", "2a", 0, 0, 0.7963], ["Cu", "2b", 0.5, 0, 0.4398], ["Sn", "2a", 0, 0, 0.3678], ["Sn", "2a", 0, 0, 0.6594], ["Sn", "2b", 0.5, 0, 0.5732], ["Sn", "2b", 0.5, 0, 0.8648]], "relaxed_in": "r²SCAN", "starting_structure": "a calculated one from the Open Quantum Materials Database"}, "ground_state": {"method": "r²SCAN", "program": "dft", "energy_above_hull_meV_per_atom": 9, "magnetic_order": "none"}, "notes_on_the_results": {"notes": ["By Löwdin's projections, Sn1's valence shell holds 1.38 s and 2.85 p electrons, of which the p orbital along the axis of Vzz holds 0.85 electrons, and the two across it 1.00 each on average; Sn3's valence shell holds 1.39 s and 2.99 p electrons, of which the p orbital along the axis of Vzz holds 0.85 electrons, and the two across it 1.07 each on average; Sn4's valence shell holds 1.38 s and 2.88 p electrons, of which the p orbital along the axis of Vzz holds 0.87 electrons, and the two across it 1.00 each on average. These counts move charge from anions to cations, so they compare only between sites with like neighbours, and to about 0.03 electron. In our tests such counts followed large changes of a gradient, but not always those of about 10%. In a few test crystals an s electron was worth about +3.6 mm/s of shift, and a p electron −0.4."]}, "run_times": {"this_property": ["r²SCAN single point with electric field gradients, 2 runs (8 atoms): 25 s (1,050 k-points) and 40 s (1,944 k-points) on 16 vCPUs (AMD EPYC).", "r²SCAN single point (8 atoms, 540 k-points): 81 s on 4 vCPUs (AMD EPYC).", "Together these used 23 vCPU-minutes."]}}